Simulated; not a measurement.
{"formula": "La3Pd2In3", "space_group": "C2/m", "property": "orbital make-up of the electronic states", "method": {"name": "r²SCAN, with Löwdin's projections of the states", "program": "our DFT code", "known_error": "In our tests on 61 crystals, our DFT code and VASP agreed within 0.05 eV on a centre and 1 point on a share nine times in ten, but another choice of orbitals often changes a share by 10 to 60% of itself, and typically moves a centre by 0.1 eV, or by 0.3 for an early metal's d and 0.7 for a metal's p."}, "notes": ["Our DFT code projects the states on free atoms' orbitals, made orthogonal by Löwdin's method, and our own script averages over energy, so counts and shares are approximate.", "A shell's centre is the mean energy of the middle 80% of its filled states, over all its element's atoms, and its marks are the means around their 10% and 90% points. Its count includes its share of the bonds, so a formally empty shell has one too.", "Energies are from the Fermi level, and states are counted down to −12 eV, or −17 for La 5d, In 5s and In 5p. A shell may have gaps between its marks, so its centre is a mean and needn't be a level. Weight in a distant band can pull a mark far out, and the centre too.", "Densities of states are of both spins, and are converged to about 5%, except beside narrow peaks and in dips. Those at the Fermi level are averaged over about 0.1 eV, so beside a steep edge they take in its tail.", "The rest of the states lies in shells that aren't named, such as most elements' outer s, or in no orbital, as between the atoms. Most metals' empty p shells aren't projected on, so their neighbours' counts and shares take in part of that weight.", "The d shell of La is wide enough to take in part of the neighbours' states, so its weight in the filled states and at the Fermi level can be too high.", "The f shell of La is empty in the free atom, so its count is mixed in from other states, and its weight in the filled states and at the Fermi level depends much on the projection.", "These states are calculated without spin–orbit coupling, which would split In 5p."], "caution": "The crystal's structure or ground state is in some doubt; see the notes after the results.", "structure": {"cell": {"a": 17.452, "b": 4.69, "c": 5.326, "beta": 101.82}, "sites": [["La", "2a", 0, 0, 0], ["La", "4i", 0.1592, 0, 0.5914], ["Pd", "4i", 0.2232, 0, 0.1289], ["In", "2d", 0, 0.5, 0.5], ["In", "4i", 0.3616, 0, 0.923]], "relaxed_in": "r²SCAN", "starting_structure": "a calculated one from the Alexandria database"}, "values": {"filled_shells": {"La 5d": {"electrons_per_atom": 2.1, "centre_eV": -2.08, "lower_mark_eV": -5.3, "upper_mark_eV": -0.2}, "La 4f": {"electrons_per_atom": 0.2, "centre_eV": -1.67, "lower_mark_eV": -4.1, "upper_mark_eV": -0.2}, "Pd 4d": {"electrons_per_atom": 9.2, "centre_eV": -3.49, "lower_mark_eV": -4.4, "upper_mark_eV": -2.5}, "In 5s": {"electrons_per_atom": 1.2, "centre_eV": -5.54, "lower_mark_eV": -6.8, "upper_mark_eV": -2.4}, "In 5p": {"electrons_per_atom": 2.0, "centre_eV": -1.84, "lower_mark_eV": -4.6, "upper_mark_eV": -0.4}}, "states_at_the_fermi_level_per_eV_per_atom": 0.59, "mean_states_per_eV_per_atom_in_ranges_from_the_fermi_level": {"−1.5 to 0 eV": 0.61, "−0.3 to 0 eV": 0.7, "0 to 0.3 eV": 0.67, "0 to 1.5 eV": 0.77}, "shares_at_the_fermi_level_percent": {"La 5d": 53, "In 5p": 24, "Pd 4d": 7, "La 4f": 5, "In 5s": 2, "the rest": 10}, "states_at_the_fermi_level_per_eV_per_atom_of_its_element": {"La 5d": 0.83, "La 4f": 0.076, "Pd 4d": 0.16, "In 5s": 0.036, "In 5p": 0.37}}, "ground_state": {"method": "r²SCAN", "program": "our DFT code", "energy_above_hull_meV_per_atom": 68, "magnetic_order": "none"}, "notes_on_the_results": {"notes": ["Within 1.5 eV of the Fermi level the density of states, per eV and atom and averaged over about 0.1 eV, is highest (1.05) at the upper end of that range. Within 1.5 eV of the Fermi level it is lowest (0.53) at −0.90 eV.", "The remaining notes are on the crystal's structure and ground state.", "Another structure of this formula, one from Alexandria in space group P-62m, lies 17 meV per atom below the crystal."]}, "run_times": {"this_property": ["Our DFT code, r²SCAN single point with density of states (8 atoms, 448 k-points, 2,925-point k-mesh for the density of states): 2.0 min on 16 vCPUs (Intel Xeon)."]}}